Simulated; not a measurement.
{"formula": "NbCuSi", "space_group": "Pnma", "property": "plasma frequency and Fermi velocity", "method": {"name": "r²SCAN", "program": "The DFT code and BoltzTraP2 26.3.1", "known_error": "In our tests on 28 metals, its plasma frequencies missed the measured ones by 13% in the median and were mostly too high, most of all in the magnets Fe and FeSn, at 1.7 and 2.6 times the measured."}, "notes": ["BoltzTraP2 interpolated the bands from 10475 irreducible k-points. The sums over the Fermi surface are at 300 K, without spin–orbit coupling. The plasma frequency is Drude's, unscreened. All electrons are taken to have one mean free path λ, which isn't calculated. Correlations that make electrons heavier are left out."], "structure": {"cell": {"a": 6.27, "b": 3.686, "c": 7.231}, "sites": [["Nb", "4c", 0.0156, 0.25, 0.1697], ["Cu", "4c", 0.1562, 0.25, 0.571], ["Si", "4c", 0.2813, 0.25, 0.8803]], "relaxed_in": "r²SCAN", "starting_structure": "a calculated one from the Alexandria database"}, "values": {"plasma_frequency_eV": 2.02, "rms_fermi_velocity_1e5_m_per_s": 4.58, "resistivity_times_mean_free_path_1e-16_ohm_m2": 57.5, "lowest_plasma_frequency_eV": 1.84, "highest_plasma_frequency_eV": 2.19, "resistivity_times_mean_free_path_along_best_axis_1e-16_ohm_m2": 50.8, "resistivity_times_mean_free_path_along_worst_axis_1e-16_ohm_m2": 63.6}, "ground_state": {"method": "r²SCAN", "program": "dft", "energy_above_hull_meV_per_atom": 23, "magnetic_order": "none"}, "notes_on_the_results": {"notes": ["The plasma frequency is 2.19 eV along a, 2.01 along c and 1.84 along b, with a root mean square of 2.02. On their own k-mesh, these sums have 0.10 states per eV and atom at the Fermi level.", "The resistivity times λ is 50.8 × 10⁻¹⁶ Ω m² along a, 59.6 along c and 63.6 along b, with a harmonic mean of 57.5.", "The remaining notes are on the crystal's structure and ground state.", "The crystal lies 23 meV per atom above another structure of this formula, one from OQMD in space group P4/nmm."]}, "run_times": {"this_property": ["r²SCAN single point with band energies, 23 runs (12 atoms, 270 k-points): from 13 s (bands at 320 k-points) to 67 s (bands at 1,164 k-points) on 16 vCPUs (Intel Xeon), summing to 12 min.", "BoltzTraP2, band interpolation and Boltzmann transport, 4 runs (12 atoms, 5 bands): from 3 s (216 irreducible k-points) to 12 s (1,400 irreducible k-points) on 4 vCPUs, summing to 24 s.", "BoltzTraP2, band interpolation and Boltzmann transport, 2 runs (12 atoms, 5 bands): 53 s (3,762 irreducible k-points) and 7.7 min (10,475 irreducible k-points) on 32 vCPUs (AMD EPYC).", "Together these used 7.9 vCPU-hours."]}}